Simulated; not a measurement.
{"reaction": "MoFCl4 → MoFCl3 + Cl", "what": "Loss of Cl from tetrachlorofluoromolybdenum as a radical, in the gas", "about": "Each species is calculated as one uncharged molecule in vacuum, in its lowest form found, whatever its form in a real solid, liquid or vapour. Molecules are chosen to fill series, and some have never been made.", "series": ["Loss of Cl from MoCl4Z as a radical, in the gas", "Loss of Cl from MoClₙF₅₋ₙ as a radical, in the gas"], "method": {"program": "The DFT code, in Gaussian basis sets, with all electrons and scalar relativity (X2C).", "structures": "Shapes, conformers and spins were searched with the learned potential OrbMol-v2. The lowest few of each spin were then relaxed in PBE0-D3(BJ), which also gave the harmonic vibrations. That used x2c-TZVPPall on C and H, and the energies' basis on other atoms.", "energies": "Single points on those structures, each with a search for lower electronic states, in x2c-TZVPPall (quadruple zeta from K on) with added diffuse functions, and with no counterpoise correction. Open shells are unrestricted, and so is a singlet where that lowers it. Each species has the spin that is lowest in ωB97M-V, which is the main method. ωB97M(2) is a double hybrid. Its second-order term can fail badly for a partly filled d shell, above all in the first row.", "CCSD(T)": "On restricted Hartree–Fock orbitals, in x2c-TZVPPall, plus MP2's change on going to x2c-QZVPPall with added diffuse functions. Hf to Hg instead have cc-pwCVTZ-PP and cc-pwCVQZ-PP, with core potentials. The valence is correlated, with any shells just under it, and the rest is frozen. It isn't extrapolated to a complete basis.", "thermal_terms": "An ideal gas at 1 bar, of rigid rotors with PBE0-D3(BJ)'s unscaled harmonic vibrations. The entropy of modes under about 100 cm⁻¹ is damped by Grimme's formula. Only one conformer counts, so entropies and free energies of floppy molecules are rough. All the methods share these terms, and the spin–orbit shift.", "charges_and_bond_orders": "Intrinsic charges and spin populations come from the DFT code's own form of intrinsic atomic orbitals, and bond orders are Wiberg–Mayer indices in similar orbitals.", "spin_orbit_coupling": "Its shift is that of self-consistent two-component PBE0, in a triple-zeta basis with spin–orbit core potentials on heavy atoms. A light degenerate radical has its first-order lowering instead, and a free F, Cl or Br atom has its hydride's shift plus that lowering (an atom's from the DFT code's built-in PBE atom)."}, "check_against_measurements": "On 30 measured transition metals' bond enthalpies (nearly all to F, Cl or methyl, and none of them to Zr or Hf), ωB97M-V is off by a mean of 18 kJ/mol (4.8%), and passes the marks that were set beforehand. Its changes between like molecules are 23% off, and 47 of the 49 clear ones have the right sign. The other methods' mean errors are PBE0-D3(BJ) 3.7%, r²SCAN-D4 6.2%, ωB97M(2) 5.3%, CCSD(T) 3.8% on 25. CCSD(T)'s leaves out 1 case with a free Cu atom or opposed spins, withheld by a rule made after this check showed that such values can be far off.", "check_of_the_search": "Of 139 random reactions that were searched again, with 2.5 times the effort and other random starts, 0 of 263 species and 2 of 32 saddles came out over 4 kJ/mol lower. The largest fall in a barrier was 41 kJ/mol (13%). The reaction enthalpies moved by a mean of 0.1 kJ/mol (0.04%). That leaves out 1 whose repeat hadn't ended.", "products_less_reactants": {"enthalpy_at_298_K_kJ_per_mol": {"ωB97M-V": 190.1, "PBE0-D3(BJ)": 205.6, "r²SCAN-D4": 232.5, "ωB97M(2)": 208.5, "CCSD(T)": 196.2}, "agreement": "The 5 values agree on its sign. They span 42 kJ/mol, or 22% of ωB97M-V's.", "its_parts_kJ_per_mol": {"ωB97M-V electronic energy": 195.8, "spin–orbit shift": -3.3, "PBE0-D3(BJ) zero-point energy": -5.3, "heating to 298 K": 2.9}, "PBE0-D3(BJ)_entropy_at_298_K_J_per_mol_K": 142, "ωB97M-V_Gibbs_energy_at_1_bar_kJ_per_mol": {"298 K": 148, "500 K": 119, "700 K": 91}, "D3(BJ)_dispersion's_part_of_PBE0's_value_kJ_per_mol": 9.6}, "the_broken_bond_in_PBE0-D3(BJ)": {"ligand": "Cl", "distances_Å": {"Mo–Cl": 2.291}, "bond_order": 0.88, "relaxed_force_constant_N_per_m": 220, "ligand's_intrinsic_charge_e": -0.32, "ligand's_Bader_charge_e": -0.47, "electronic_energy_to_part_the_unrelaxed_fragments_kJ_per_mol": 271, "their_relaxation_afterwards_kJ_per_mol": {"the rest": -60, "the ligand": 0}}, "ceilings_on_the_rate": {"method": "A rough ceiling, as no path was searched: the equilibrium constant, times the rate at which the two products would rejoin if every collision of hard spheres 5 Å across did so, and at most kT/h. A barrier to rejoining, a change of spin or the need to line up makes the real rate lower, perhaps by powers of ten. It's the forward rate alone, in the high-pressure limit, so a small molecule at a reactor's pressure can be far slower, and a surface far faster. The rates aren't checked against measurements, and an error of 10 kJ/mol changes one 8-fold at 300 °C. The methods share their entropies, whose error can be tenfold too, and isn't in the spread.", "200 °C": {"log10_of_the_rate_per_s": {"ωB97M-V": -3.7, "PBE0-D3(BJ)": -5.5, "r²SCAN-D4": -8.4, "ωB97M(2)": -5.8, "CCSD(T)": -4.4}, "spread_across_methods_in_powers_of_ten": 4.7, "in_ωB97M-V": {"set_by": "the products' parting", "ΔH_kJ_per_mol": 190, "log10_of_the_prefactor_of_exp(−ΔH/RT)_per_s": 17.2}}, "300 °C": {"log10_of_the_rate_per_s": {"ωB97M-V": -0.1, "PBE0-D3(BJ)": -1.6, "r²SCAN-D4": -4.0, "ωB97M(2)": -1.8, "CCSD(T)": -0.7}, "spread_across_methods_in_powers_of_ten": 3.9, "in_ωB97M-V": {"set_by": "the products' parting", "ΔH_kJ_per_mol": 190, "log10_of_the_prefactor_of_exp(−ΔH/RT)_per_s": 17.2}}, "400 °C": {"log10_of_the_rate_per_s": {"ωB97M-V": 2.4, "PBE0-D3(BJ)": 1.2, "r²SCAN-D4": -0.9, "ωB97M(2)": 1.0, "CCSD(T)": 1.9}, "spread_across_methods_in_powers_of_ten": 3.3, "in_ωB97M-V": {"set_by": "the products' parting", "ΔH_kJ_per_mol": 190, "log10_of_the_prefactor_of_exp(−ΔH/RT)_per_s": 17.1}}}, "species": [{"species": "MoFCl4", "name": "tetrachlorofluoromolybdenum", "formula": "Cl4FMo", "spin": "doublet", "⟨S²⟩_in_ωB97M-V": 0.755, "starts_relaxed": {"by the learned potential": 16, "by DFT, until clearly higher": 7}, "in_PBE0-D3(BJ)": {"bonds_to_the_centre": [{"ligand": "F", "count": 1, "distances_Å": {"Mo–F": 1.805}, "bond_order": 0.86, "relaxed_force_constant_N_per_m": 441, "ligand's_intrinsic_charge_e": -0.37}, {"ligand": "Cl", "count": 2, "distances_Å": {"Mo–Cl": 2.216}, "bond_order": 1.07, "relaxed_force_constant_N_per_m": 271, "ligand's_intrinsic_charge_e": -0.2}, {"ligand": "Cl", "count": 2, "distances_Å": {"Mo–Cl": 2.291}, "bond_order": 0.88, "relaxed_force_constant_N_per_m": 220, "ligand's_intrinsic_charge_e": -0.32}], "angles_degrees": {"Cl–Mo–Cl": [91, 111, 176], "Cl–Mo–F": [88, 124, 125]}, "centre's_charge_e": {"intrinsic": 1.41, "Bader": 2.27}, "centre's_intrinsic_spin_population": 0.84, "dipole_moment_D": 0.58, "highest_filled_level_eV": -7.87, "orbital_gap_eV": 2.7, "zero_point_energy_kJ_per_mol": 20.5, "entropy_at_298_K_J_per_mol_K": 397, "strongest_harmonic_infrared_bands_[cm⁻¹,km/mol]": [[154, 13], [404, 227], [426, 18], [442, 128], [715, 140]], "atoms_Å": "Mo 0.000 0.000 0.000; F -0.183 -0.946 -1.526; Cl -1.669 0.989 1.072; Cl 1.924 0.328 1.051; Cl -0.352 -1.950 1.150; Cl 0.335 1.860 -1.295"}}, {"species": "MoFCl3", "name": "trichlorofluoromolybdenum", "formula": "Cl3FMo", "spin": "triplet", "⟨S²⟩_in_ωB97M-V": 2.009, "spins_tried": ["singlet", "triplet"], "electronic_energies_of_other_low_spins_over_this_one_kJ_per_mol": {"broken-symmetry singlet (a mixture of spins, with ⟨S²⟩ = 1.00 in ωB97M-V)": {"ωB97M-V": 31.8, "PBE0-D3(BJ)": 35.1, "r²SCAN-D4": 39.9, "ωB97M(2)": 32.5}}, "starts_relaxed": {"by the learned potential": 22, "by DFT, until clearly higher": 10}, "in_PBE0-D3(BJ)": {"bonds_to_the_centre": [{"ligand": "F", "count": 1, "distances_Å": {"Mo–F": 1.832}, "bond_order": 0.83, "relaxed_force_constant_N_per_m": 451, "ligand's_intrinsic_charge_e": -0.45}, {"ligand": "Cl", "count": 3, "distances_Å": {"Mo–Cl": 2.233}, "bond_order": 1.01, "relaxed_force_constant_N_per_m": 279, "ligand's_intrinsic_charge_e": -0.3}], "angles_degrees": {"Cl–Mo–Cl": [106], "Cl–Mo–F": [113]}, "centre's_charge_e": {"intrinsic": 1.34, "Bader": 2.03}, "centre's_intrinsic_spin_population": 1.71, "dipole_moment_D": 0.15, "highest_filled_level_eV": -7.37, "orbital_gap_eV": 4.04, "zero_point_energy_kJ_per_mol": 15.2, "entropy_at_298_K_J_per_mol_K": 374, "strongest_harmonic_infrared_bands_[cm⁻¹,km/mol]": [[103, 4], [137, 11], [413, 12], [437, 197], [695, 164]], "atoms_Å": "Mo 0.000 0.000 0.000; F 0.794 -1.359 -0.939; Cl 1.059 1.951 -0.246; Cl -0.067 -0.395 2.197; Cl -2.112 0.361 -0.628"}}, {"species": "Cl", "name": "chlorine atom", "formula": "Cl", "smiles": "[Cl]", "spin": "doublet", "⟨S²⟩_in_ωB97M-V": 0.752}], "run_times": ["search over shapes, conformers and spins, with the learned potential OrbMol-v2, 2 runs (5 to 6 atoms): 19 to 21 s each on 4 vCPUs (AMD EPYC, Intel Xeon).", "PBE0-D3(BJ) relaxations and vibrations, in the DFT code, 3 runs (1 to 6 atoms): 5 to 2,088 s each on 4 vCPUs (AMD EPYC, Intel Xeon).", "single points in four functionals, with PBE0's charges and bond orders, in the DFT code, 4 runs (1 to 6 atoms): 7 to 173 s each on 4 vCPUs (AMD EPYC, Intel Xeon).", "PBE0 single points without and with spin–orbit coupling, in the DFT code, 3 runs (2 to 6 atoms): 3 to 82 s each on 4 vCPUs (AMD EPYC).", "CCSD(T) in a triple-zeta basis, and MP2 in a quadruple-zeta one, in the DFT code (6 atoms): 432 s on 16 vCPUs (AMD EPYC).", "CCSD(T) in a triple-zeta basis, and MP2 in a quadruple-zeta one, in the DFT code (5 atoms): 383 s on 8 vCPUs (AMD EPYC).", "CCSD(T) in a triple-zeta basis, and MP2 in a quadruple-zeta one, in the DFT code (1 atoms): 4 s on 4 vCPUs (AMD EPYC).", "PBE0-D3(BJ) single points of the two unrelaxed fragments, in the DFT code (5 atoms): 11 s on 4 vCPUs (AMD EPYC)."]}